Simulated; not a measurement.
{"formula": "C3H4BN2Cl3", "space_group": "P-1", "property": "point defect", "of": {"defect": "Cl vacancy", "site": ["Cl", "2i", 0.2551, 0.251, 0.9363]}, "method": {"name": "HSE06 supercell at one k-point, with the atoms held where r²SCAN+rVV10 left them after a search in PBEsol, and corrected for its size", "program": "VASP 6.6.1, with our DFT code for the band gap and the permittivities, and pydefect 0.10.1 for the correction", "known_error": "Seven anion vacancies' levels were 0.5 eV from measured ones on average."}, "notes": ["Charges from +3 to −1 were calculated, in a supercell of 78 atoms whose images lie 10.6 Å apart. There, at one mean-value k-point, away from Γ, VASP relaxed eleven defect structures with PBEsol, and then, with r²SCAN+rVV10, the best at each charge that the defect held. A relaxation stops, often at its first step in the second functional, once it is predicted to gain under 4 meV more in the first or 8 meV in the second, and that gain is counted. One that runs out of steps may have up to 50 meV left. The size correction (after Kumagai and Oba) uses a static permittivity of 3.2 to 4.1 by axis. Of two sites it is on the one that is lowest at a charge of +1, by 0.17 eV in PBEsol. Its other charges were started only there, and on another site its levels may differ.", "Only the nearest neighbours are listed, so longer bonds may be left out.", "The remaining notes are on the crystal's structure and ground state.", "In a crystal of molecules, the gap in r²SCAN+rVV10 was typically 35 to 45% narrower than by G₀W₀ in our tests."], "caution": "Some of these results are doubtful; see the notes after them.", "values": {"host_band_gap_eV": 5.69, "stable_charges": [1, -1], "transition_levels": [{"charges": "+1/-1", "above_valence_band_eV": 2.9, "below_conduction_band_eV": 2.79}]}, "structure": {"cell": {"a": 5.986, "b": 7.166, "c": 8.467, "alpha": 84.48, "beta": 80.77, "gamma": 71.25}, "sites": [["C", "2i", 0.0252, 0.1388, 0.3188], ["C", "2i", 0.0538, 0.6624, 0.6693], ["C", "2i", 0.3006, 0.74, 0.7969], ["H", "2i", 0.0198, 0.4324, 0.382], ["H", "2i", 0.1263, 0.0414, 0.7898], ["H", "2i", 0.1768, 0.0269, 0.3588], ["H", "2i", 0.4476, 0.7313, 0.8589], ["B", "2i", 0.402, 0.3688, 0.7608], ["N", "2i", 0.1318, 0.9051, 0.7619], ["N", "2i", 0.2573, 0.5884, 0.7419], ["Cl", "2i", 0.2551, 0.251, 0.9363], ["Cl", "2i", 0.2942, 0.6513, 0.2042], ["Cl", "2i", 0.4097, 0.2437, 0.5769]], "relaxed_in": "r²SCAN+rVV10", "starting_structure": "a measured one from the Crystallography Open Database"}, "ground_state": {"method": "r²SCAN+rVV10", "program": "our DFT code", "energy_above_hull_meV_per_atom": 143, "magnetic_order": "none"}, "notes_on_the_results": {"notes": ["VASP then ran HSE06 on three of the defect's structures and on the perfect cell, with the atoms held. Those are the states that were stable in r²SCAN or might become so, and the hybrid hasn't tested any other charge. The valence-band top is the perfect cell's highest level, moved by r²SCAN's step from its k-point to the true top, and the gap of 5.7 eV is HSE06's by our DFT code.", "As the Fermi level rises through the gap, the defect's charge goes from +1 to −1. (+1/−1) lies 2.90 eV above the valence-band top and 2.79 eV below the conduction-band bottom. It takes more than one electron at once (negative U), and there the charge 0 lies 0.50 eV higher.", "Counting from the valence-band top, the study from r²SCAN+rVV10's energies, in the same gap, has (+1/−1) at 2.86 eV.", "At a charge of +1, its nearest B (at first 1.87 Å away) moves about 0.55 Å outwards. At a charge of −1, one H atom nearby moves 2.5 Å, into the empty site, and then has 1 B at 1.20 Å, while one other H atom moves 2.0 Å towards the site.", "It didn't settle on every site, so a lower one may have been missed.", "HSE06 often makes so wide a gap too narrow, by a few tenths of an eV or, in the widest, by over 2 eV, so levels may lie further from one edge or both than is given, and one just inside the true gap may be missed."]}, "run_times": {"this_property": ["Our DFT code, r²SCAN single point (26 atoms, 32 k-points): 13 s on 4 vCPUs (AMD EPYC).", "Our DFT code, r²SCAN single point (26 atoms, 140 k-points): 17 s on 16 vCPUs (AMD EPYC).", "Our DFT code, r²SCAN single point with band energies, 4 runs (26 atoms): from 7 s (32 k-points, bands at 31 k-points) to 13 s (32 k-points, bands at 131 k-points) on 16 vCPUs, summing to 38 s.", "Our DFT code, HSE06 single point with band energies (26 atoms, 18 k-points, bands at 2 k-points): 1.8 min on 16 vCPUs (Intel Xeon).", "Our DFT code, r²SCAN DFPT Γ-point phonons, permittivity and Born charges with their ground state (26 atoms, 32 k-points, further k-points of its own for the field's response): 63 s on 16 vCPUs (Intel Xeon).", "pydefect, finite-size charge corrections, 12 runs: 2 to 3 s each on 4 vCPUs (AMD EPYC), summing to 26 s.", "Its runs, timed or not, include those on the perfect crystal, and the semilocal search for the defect's structures."]}}